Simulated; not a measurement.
{"formula": "Li4CoMn3O8", "space_group": "C2/m", "property": "effective masses", "method": {"name": "r²SCAN+U without spin–orbit coupling or phonons, as the bare bands' conductivity masses, averaged over each edge's carriers at 300 K", "program": "The DFT code and BoltzTraP2 26.3.1", "known_error": "We have no test on magnets, whose masses depend strongly on the functional and the U."}, "notes": ["A carrier's mass is the harmonic mean over directions.", "The distance to the next band is the least at one k-point, among the states within 0.1 eV of the edge.", "A density-of-states mass is that of one band with both spins which would hold as many carriers.", "The moments are held in their order, which a real crystal may have lost at 300 K. Another order, even of nearly the same energy, can halve or double a heavy mass.", "The calculated cell is nearly 4 copies of a smaller one. That folds the bands, so the next band can be the same one, brought from another wavevector.", "These masses can depend strongly on the U, and with the same U two codes differed by a quarter in one of our tests. Real carriers in such a crystal may hop as small polarons, which are left out.", "The remaining notes are on the crystal's structure and ground state.", "In our tests on oxides, the gap in r²SCAN with a U missed measured ones by 0.5 eV on average, and was about as often too wide as too narrow.", "r²SCAN+U can choose the wrong magnetic order, or give one to a crystal that really has none."], "caution": "Some of these results are doubtful; see the notes after them.", "structure": {"cell": {"a": 9.964, "b": 5.985, "c": 5.939, "beta": 125.7}, "sites": [["Li", "2a", 0, 0, 0], ["Li", "2b", 0, 0.5, 0], ["Li", "4f", 0.25, 0.25, 0.5], ["Co", "2c", 0, 0, 0.5], ["Mn", "2d", 0, 0.5, 0.5], ["Mn", "4e", 0.25, 0.25, 0], ["O", "4i", 0.2498, 0, 0.7915], ["O", "4i", 0.2631, 0, 0.2839], ["O", "8j", 0.0104, 0.2699, 0.7395]], "relaxed_in": "r²SCAN+U (U = 2.3 eV on Co and 1.7 eV on Mn)", "starting_structure": "a calculated one from the Materials Project"}, "values": {"electron_mass_mₑ": 1.5, "electron_masses_by_direction_mₑ": {"along b": 1.3, "at 14° from c": 1.6, "at 14° from the normal to the bc plane": 1.7}, "electron_density_of_states_mass_mₑ": 1.5, "effective_density_of_conduction_states_at_300_K_per_cm3": 4.6e+19, "distance_to_the_next_conduction_band_of_its_spin_eV": 0.58, "distance_to_the_conduction_bottom_of_the_other_spin_eV": 1.07, "hole_mass_mₑ": 1.9, "hole_masses_by_direction_mₑ": {"along b": 1.3, "at 17° from the normal to the ab plane": 1.7, "at 17° from a": 4.7}, "hole_density_of_states_mass_mₑ": 1.3, "effective_density_of_valence_states_at_300_K_per_cm3": 3.7e+19, "distance_to_the_next_valence_band_of_its_spin_eV": 0.07, "distance_to_the_valence_top_of_the_other_spin_eV": 0.68}, "ground_state": {"method": "r²SCAN+U", "program": "dft", "energy_above_hull_meV_per_atom": 40, "magnetic_order": "ferrimagnetic", "kind_of_order_is_decided_in_this_method": false}, "notes_on_the_results": {"notes": ["The gap of these bands, 0.54 eV, is well under HSE06's, 1.72, but HSE06 can overstate the gaps of such compounds, so either may be the nearer.", "The real crystal may be a metal, without these band edges.", "The remaining notes are on the crystal's structure and ground state.", "The magnetic order is undecided, since the lowest states are too close to rank with confidence.", "The gap depends on the order: in r²SCAN+U and on the same k-points, another state, with opposed spins and no net moment, has a gap that is 0.29 eV wider."]}, "run_times": {"this_property": ["r²SCAN+U single point with band energies, 5 runs (16 atoms, 320 k-points, spin-polarised): from 16 s (bands at 295 k-points) to 42 s (bands at 320 k-points) on 16 vCPUs, summing to 2.8 min.", "BoltzTraP2, band interpolation and Boltzmann transport (16 atoms, 4 bands, 622 irreducible k-points): 8 s on 4 vCPUs (Intel Xeon).", "Together these used 45 vCPU-minutes."]}}